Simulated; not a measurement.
{"formula": "Sr2Cr2OSe2F2", "space_group": "I4/mmm", "property": "electric field gradients and quadrupole couplings", "method": {"name": "r²SCAN", "program": "dft", "known_error": "In our tests on 74 crystals, none a known magnet or with a U, 83 quadrupole couplings lay typically 10% from the measured ones, but small ones can be far off, and in four salts with nearly degenerate d orbitals Fe's Mössbauer splittings were mostly 1.6 to 3 times too large."}, "notes": ["The gradients are for atoms at rest. Vzz is the tensor's principal value of largest size. A coupling is the size of eQVzz/h, for the isotope's tabulated quadrupole moment Q (Stone, IAEA, INDC(NDS)-0833, 2021).", "The gradients are those of the magnetic state, whose order, uneven filling of the orbitals or slight distortion can give a site a gradient or an asymmetry that the structure's symmetry forbids. Where it makes a site's atoms differ, the largest is given. An NQR line leaves out the hyperfine field of that order, which would split it.", "The remaining notes are on the crystal's structure and ground state.", "r²SCAN can choose the wrong magnetic order, or give one to a crystal that really has none.", "r²SCAN puts the magnetic metals Cr, Fe and Co too low in energy beside many of their compounds, so this crystal's energy above the hull may be too high."], "caution": "The crystal's structure or ground state is in some doubt; see the notes after the results.", "values": {"sites": {"Sr": {"Vzz_1e21_V_per_m2": 1.89, "asymmetry": 0.0, "isotope": "87Sr", "quadrupole_coupling_size_MHz": 14.0, "highest_NQR_line_MHz": 2.33}, "Cr": {"Vzz_1e21_V_per_m2": 4.83, "asymmetry": 0.29, "isotope": "53Cr", "quadrupole_coupling_size_MHz": 17.5, "highest_NQR_line_MHz": 8.89}, "O": {"Vzz_1e21_V_per_m2": -6.33, "asymmetry": 0.0, "Vzz_axis": "along c", "isotope": "17O", "quadrupole_coupling_size_MHz": 3.92, "highest_NQR_line_MHz": 1.17}, "Se": {"Vzz_1e21_V_per_m2": -0.94, "asymmetry": 0.0}, "F": {"Vzz_1e21_V_per_m2": 0.74, "asymmetry": 0.0}}}, "structure": {"cell": {"a": 4.075, "c": 18.973}, "sites": [["Sr", "4e", 0, 0, 0.1755], ["Cr", "4c", 0, 0.5, 0], ["O", "2a", 0, 0, 0], ["Se", "4e", 0, 0, 0.4026], ["F", "4d", 0, 0.5, 0.25]], "relaxed_in": "r²SCAN", "starting_structure": "a guess, made by putting other elements into a known structure and scaling its cell"}, "ground_state": {"method": "r²SCAN", "program": "dft", "energy_above_hull_meV_per_atom": 56, "magnetic_order": "antiferromagnetic"}, "notes_on_the_results": {"notes": ["By Löwdin's projections, O's p orbital along the axis of Vzz holds 1.80 electrons, and the two across it 1.65 each on average. These counts move charge from anions to cations, so they compare only between sites with like neighbours, and to about 0.03 electron. In our tests an imbalance of under 0.2 electron followed the gradient poorly.", "The remaining notes are on the crystal's structure and ground state.", "Without a U, the gap in r²SCAN of a compound with moments on an open d shell can be several times too narrow."]}, "run_times": {"this_property": ["r²SCAN single point with electric field gradients (9 atoms, 243 k-points, spin-polarised): 38 s on 4 vCPUs (AMD EPYC).", "r²SCAN single point (9 atoms, 243 k-points, spin-polarised): 41 s on 4 vCPUs (AMD EPYC).", "Together these used 5.3 vCPU-minutes."]}}